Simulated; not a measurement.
{"formula": "SrLaCoRuO6", "space_group": "Pc", "property": "magnetic ground state among collinear orders", "method": {"name": "r²SCAN+U (U = 2.3 eV on Co)", "program": "dft", "known_error": "On oxides and halides with a U in our tests, it told rightly whether a magnet has a net moment or is an antiferromagnet in 158 of 184, missed measured ordered moments by 0.3 μB on average, and gave an order to 10 of 11 that really have none. Its competing phases and elements may have used one too. Put on one zero, their energies agreed within 0.13 meV per atom in nine of ten, but about one magnetic run in fifty ended in another state."}, "notes": ["The moments are spins alone, and a site's is that within a sphere whose radius is about 0.4 of its atom's shortest bond. That holds only a third to three quarters of a 4d or 5d ion's spin.", "A label such as O1 counts that element's sites, in the structure's order."], "caution": "Some of these results are doubtful; see the notes after them.", "values": {"magnetic_order": "antiferromagnetic", "kind_of_order_is_decided_in_this_method": true, "net_moment_μB_per_formula_unit": 0.0, "site_moments_μB": {"Co": [2.59, -2.59], "Ru": [1.54, -1.54], "O1": [0.09, -0.09], "O2": [0.08, -0.08], "O3": [0.14, -0.14], "O4": [0.15, -0.15], "O5": [0.08, -0.08], "O6": [0.15, -0.15]}, "list_of_orders": [{"order": "the ground state's order (spins opposed in half of the Co–Ru pairs at 3.94 Å, half at 3.97 Å and 2/3 of the Co–Co pairs at 5.60 Å)", "energy_meV_per_magnetic_atom": -12.5}, {"order": "spins opposed in half of the Co–Ru pairs at 3.94 Å, none at 3.97 Å and 1/3 of the Co–Co pairs at 5.60 Å", "energy_meV_per_magnetic_atom": -11.4}, {"order": "spins opposed in half of the Co–Ru pairs at 3.94 Å, half at 3.97 Å and 1/3 of the Co–Co pairs at 5.60 Å", "energy_meV_per_magnetic_atom": -9.2}, {"order": "parallel spins", "energy_meV_per_magnetic_atom": 0}, {"order": "Co opposed to Ru (spins opposed in all of the Co–Ru pairs at 3.94 Å, all at 3.97 Å and none of the Co–Co pairs at 5.60 Å)", "energy_meV_per_magnetic_atom": 17.0}]}, "structure": {"cell": {"a": 5.584, "b": 5.616, "c": 9.657, "beta": 125.42}, "sites": [["Sr", "2a", 0, 0.2181, 0], ["La", "2a", 0.4858, 0.2894, 0.4994], ["Co", "2a", 0.2447, 0.2471, 0.7489], ["Ru", "2a", 0.746, 0.2483, 0.2501], ["O", "2a", 0.0642, 0.0451, 0.2898], ["O", "2a", 0.4392, 0.464, 0.2153], ["O", "2a", 0.5031, 0.0309, 0.7107], ["O", "2a", 0.5632, 0.2652, 0.0071], ["O", "2a", 0.9073, 0.2392, 0.4927], ["O", "2a", 0.9931, 0.4787, 0.7859]], "relaxed_in": "r²SCAN+U (U = 2.3 eV on Co)", "starting_structure": "a calculated one from the Alexandria database"}, "ground_state": {"method": "r²SCAN+U", "program": "dft", "energy_above_hull_meV_per_atom": 0}, "notes_on_the_results": {"notes": ["By their coarse meshes of k-points, the list's energies can be several meV off.", "Spins are opposed in all of the Co–Ru pairs at 3.93 Å and in 1/3 at 3.94 Å. The pairs that O bridges at over 140° are Co–O–Ru at 3.93 Å (154°), all opposed; Co–O–Ru at 3.94 Å (155 to 160°), 1/3 opposed; and Co–O–Ru at 3.98 Å (159 to 160°), half opposed.", "This is the lowest state found from 19 collinear starts. The list's distances and energies, per Co or Ru atom, are from rougher runs with fewer k-points, on the structure relaxed from parallel spins. With the two compared states relaxed and with the full k-points, this state lies 15.1 meV per Co or Ru atom below parallel spins. The list leaves out further states, from −9.1 up.", "The electrons with a U may settle in several states, and this is the lowest that a search found in this cell.", "The crystal has moments on Ru, which has no U, and in our tests on such compounds the gap in r²SCAN+U was typically a third of HSE06's.", "The ground state leaves out spin–orbit coupling, which is strong on Ru, and can change or remove the moments, and with them the order and any gap."]}}